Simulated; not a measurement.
{"formula": "AgAlTe2", "space_group": "I-42d", "property": "a calculation that gave no result", "of": "the paramagnet's gap, local moments and mass enhancement, from its d electrons' repulsion", "method": {"name": "DFT+DMFT, starting from the crystal as relaxed in r²SCAN+rVV10", "program": "Quantum ESPRESSO 7.5", "settings": {"double_counting": "fixed", "bands": "pbesol", "kelvin": 600, "anion_u": true}, "in_general": "Dynamical mean-field theory solves open d shells' density–density repulsion by quantum Monte Carlo, without magnetic order, spin–orbit coupling or correlations between atoms. It starts from DFT, with a fixed U lowering anions' p levels. U is from linear response (±0.5 eV), and J 70% of the atom's. Gaps are mostly within 1 eV of measurement (Fe₂O₃'s is nearly doubled), γ within about threefold. Some Mott insulators stay metallic. This calculation starts from PBEsol's bands. In our tests its gaps on r²SCAN's and PBEsol's bands differed by up to about 0.8 eV, either way. On r²SCAN's its γ was lower in 9 of 10 metals, typically by 15%, and so further below measurement in 8. On r²SCAN's bands over a third of the high-spin oxides of Mn, Fe and Co didn't settle, and so got no values. On PBEsol's, the fluoride MnF₂'s gap is 2 to 4 eV too narrow. Quantum ESPRESSO gives the bands and U. TRIQS gives the orbitals and lattice sums, and w2dynamics the Monte Carlo, which TRIQS repeats. Our own scripts run the loop, fit the self-energy, and derive gaps, masses and γ."}, "notes": ["Its times may leave out other runs that it had begun."], "structure": {"cell": {"a": 6.344, "c": 12.019}, "sites": [["Ag", "4a", 0, 0, 0], ["Al", "4b", 0, 0, 0.5], ["Te", "8d", 0.2706, 0.25, 0.125]], "relaxed_in": "r²SCAN+rVV10", "starting_structure": "a measured one from the Crystallography Open Database"}, "notes_on_the_results": {"notes": ["In PBEsol without spin, the d shell of Ag has under 0.25 states in the nearest 1.5 eV of the filled bands or of the empty ones. That is this method's cut-off, so it finds no open shell to correlate."]}, "run_times": {"this_calculation": ["Quantum ESPRESSO, PBEsol ground state with its orbital projections (8 atoms): 11 s on 16 vCPUs (AMD EPYC)."]}}